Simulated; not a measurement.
{"formula": "Ba2Sr2Y2Cu6O13", "space_group": "Fmm2", "property": "effective masses", "method": {"name": "r²SCAN without spin–orbit coupling or phonons, as the bare bands' conductivity masses, averaged over each edge's carriers at 300 K", "program": "The DFT code and BoltzTraP2 26.3.1", "known_error": "We have no test on magnets, whose masses depend strongly on the functional."}, "notes": ["A carrier's mass is the harmonic mean over directions.", "The distance to the next band is the least at one k-point, among the states within 0.1 eV of the edge.", "The moments are held in their order, which a real crystal may have lost at 300 K. Another order, even of nearly the same energy, can halve or double a heavy mass.", "Values are capped at 50 mₑ. A heavier mass is only rough, and the interpolation's noise can make it far too light.", "The calculated cell is nearly 2 copies of a smaller one. That folds the bands, so the next band can be the same one, brought from another wavevector.", "The remaining notes are on the crystal's structure and ground state.", "r²SCAN binds monovalent Cu in oxides too weakly against divalent Cu and the metal, by about 0.1 eV for each Cu atom in our test against measurement. So it makes Cu₂O unstable against CuO and Cu, though the real one is stable.", "r²SCAN can choose the wrong magnetic order, or give one to a crystal that really has none."], "caution": "Some of these results are doubtful; see the notes after them.", "structure": {"cell": {"a": 7.591, "b": 7.736, "c": 23.2}, "sites": [["Ba", "8d", 0.2429, 0, 0], ["Sr", "8d", 0.2438, 0, 0.193], ["Y", "8d", 0.2498, 0, 0.8425], ["Cu", "8c", 0, 0.2418, 0.0984], ["Cu", "8c", 0, 0.2483, 0.7717], ["Cu", "8c", 0, 0.249, 0.4116], ["O", "4a", 0, 0, 0.1063], ["O", "4a", 0, 0, 0.2771], ["O", "4a", 0, 0, 0.4032], ["O", "4a", 0, 0, 0.7827], ["O", "4a", 0, 0, 0.9062], ["O", "8b", 0.25, 0.25, 0.2803], ["O", "8b", 0.25, 0.25, 0.404], ["O", "8c", 0, 0.2181, 0.6747], ["O", "8c", 0, 0.2326, 0.5209]], "relaxed_in": "r²SCAN", "starting_structure": "a calculated one from the Materials Project"}, "values": {"electron_mass_mₑ": 1.5, "electron_masses_by_direction_mₑ": {"along b": 0.65, "along a": 2.0, "along c": 50}, "electron_density_of_states_mass_mₑ": 3.2, "effective_density_of_conduction_states_at_300_K_per_cm3": 1.5e+20, "distance_to_the_next_conduction_band_of_its_spin_eV": 0.13, "hole_mass_mₑ": 0.7, "hole_masses_by_direction_mₑ": {"along a": 0.46, "along b": 0.48, "along c": "over 50"}, "hole_density_of_states_mass_mₑ": 2.2, "effective_density_of_valence_states_at_300_K_per_cm3": 8.5e+19, "distance_to_the_next_valence_band_of_its_spin_eV": 0.11}, "ground_state": {"method": "r²SCAN", "program": "dft", "energy_above_hull_meV_per_atom": 27, "magnetic_order": "antiferromagnetic"}, "notes_on_the_results": {"notes": ["Holes: 0.46 mₑ along a, 0.48 along b and 300 along c, with a harmonic mean of 0.70. Their density-of-states mass, with all bands and valleys, is 2.25 mₑ. At the edge's own wavevector, the next band of its spin lies 0.11 eV lower. Among the states within 0.1 eV of the edge, that vertical distance is no smaller.", "The gap of these bands, 0.35 eV, is well under HSE06's, 2.13, but HSE06 can overstate the gaps of such compounds, so either may be the nearer.", "The remaining notes are on the crystal's structure and ground state.", "Without a U, the gap in r²SCAN of a compound with moments on an open d shell can be several times too narrow."]}, "run_times": {"this_property": ["r²SCAN single point with band energies, 5 runs (25 atoms, 135 k-points, spin-polarised): from 83 s (bands at 55 k-points) to 4.0 min (bands at 320 k-points) on 16 vCPUs (AMD EPYC), summing to 15 min.", "BoltzTraP2, band interpolation and Boltzmann transport (25 atoms, 12 bands, 570 irreducible k-points): 7 s on 4 vCPUs (AMD EPYC).", "Together these used 4.1 vCPU-hours."]}}